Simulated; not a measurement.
{"formula": "Sc6Co5Cu", "space_group": "Immm", "property": "magnetocrystalline anisotropy and orbital moments", "method": {"name": "r²SCAN with spin–orbit coupling, in the projected form, by second variation, summed by tetrahedra", "program": "dft", "known_error": "On 20 ferromagnetic metals in our tests, given their measured structures and orders, it had the measured easy direction for 16 and the anisotropy constant within a factor of two for 10, but another order can reverse its sign. r²SCAN has no unique form for spins that can tilt. On 60 random magnets with small cells, in the DFT code but with smearing, older PAW data and coarser k-meshes, the spin–orbit part in its multicollinear form, which we trust less, differed from the projected form's by a median of 21%, and had the other sign for 6. In the projected form, second variation came within 10% of self-consistent runs for 56 of the 58 of those that had both."}, "notes": ["The anisotropy is for 0 K, and includes the dipolar energy. We haven't tested the orbital moments against measurements.", "An element's sites are numbered as they come in the structure.", "The remaining notes are on the crystal's structure and ground state.", "r²SCAN puts the magnetic metals Cr, Fe and Co too low in energy beside many of their compounds, so one that has been made can seem unstable, most of all where that element is among its competing phases.", "r²SCAN can give a metal moments that are too large, or that the real one lacks, and can choose the wrong order."], "structure": {"cell": {"a": 4.479, "b": 6.347, "c": 13.397}, "sites": [["Sc", "4g", 0, 0.241, 0], ["Sc", "8l", 0, 0.2547, 0.3299], ["Co", "2b", 0, 0.5, 0.5], ["Co", "4i", 0, 0, 0.1661], ["Co", "4j", 0.5, 0, 0.3345], ["Cu", "2c", 0.5, 0.5, 0]], "relaxed_in": "r²SCAN", "starting_structure": "a calculated one from the Alexandria database"}, "values": {"anisotropy_constant_MJ_per_m3": 0.013, "anisotropy_energy_meV_per_magnetic_atom": 0.0031, "easy_axis": "a", "hard_axis": "c", "direction_is_clear_of_the_k_point_error": true, "spin_magnetisation_T": 0.13, "orbital_moments_μB": {"spins along a": {"Sc1": -0.007, "Sc2": -0.008, "Co1": 0.051, "Co2": 0.045, "Co3": 0.047}, "spins along b": {"Sc1": -0.007, "Sc2": -0.008, "Co1": 0.043, "Co2": 0.045, "Co3": 0.049}}}, "ground_state": {"method": "r²SCAN", "program": "dft", "energy_above_hull_meV_per_atom": 3, "magnetic_order": "ferromagnetic"}, "notes_on_the_results": {"notes": ["Spin–orbit coupling is added to the collinear state by second variation. In r²SCAN the spin moments within atomic spheres are Sc1 −0.29, Sc2 −0.31, Co1 1.30, Co2 1.28, Co3 1.32 μB. The magnetic atoms are taken to be those of Co1, Co2 and Co3.", "The easiest direction is a. Spins along b cost 0.0031 meV per magnetic atom more, and along c, the hardest, 0.0047. The barrier between the first two is K = 0.0132 MJ/m³, to within about 0.0059 from the k-points and how they are summed.", "In meV per magnetic atom, the energy along b less that along a is made of +0.0036 from spin–orbit coupling in second variation with smearing, −0.0007 from removing the smearing and +0.0002 from the dipolar fields between the atoms (without a sample's shape). Half the change in each element's spin–orbit energy is Sc +0.0037, Co +0.0015, Cu −0.0016. That splits what two elements cause together equally between them, and would add up to the first part if second order were exact.", "Orbital moments are means over a site's atoms, projected on orthogonalised (Löwdin) atomic orbitals, in second variation, and positive where parallel to the atom's spin.", "The anisotropy field 2|K|/M would be 0.247 T and the hardness 0.96, but no field, magnetic hardness or energy product is given as a value where μ₀M is under 0.2 T.", "The dipolar part is summed over the spin density of the run without spin–orbit coupling. It leaves out each atom's field on itself, taking an atom to be all the points that lie nearest to it. With touching spheres as the atoms, it would be +0.0003 meV per magnetic atom, in place of +0.0002.", "In its projected form, r²SCAN sees the spin density only along the direction that is being tested, so a tilt of the spins away from that direction has no exchange field.", "The finest k-mesh has 1,944 points. The directions' energies are summed on it by tetrahedra, which have no smearing but converge more slowly with the k-mesh. The density, the spin and orbital moments and the elements' shares have a Gaussian smearing of 0.1 eV. The PAW data and the cutoff, of 561 eV, are the defaults of the DFT code."]}, "run_times": {"this_property": ["r²SCAN single point (12 atoms, 243 k-points, spin-polarised): 14 s on 8 vCPUs (AMD EPYC).", "NumPy and SciPy, dipolar sum over the spin density: 3 s on 8 vCPUs (AMD EPYC).", "r²SCAN single point with force-theorem magnetic anisotropy, continued from the converged state (12 atoms, 243 k-points, 1,944-point k-mesh for the non-self-consistent bands, spin-polarised): 2.7 min on 8 vCPUs (AMD EPYC).", "Together these used 24 vCPU-minutes."]}}